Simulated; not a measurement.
{"formula": "Sc5Ni2In4", "space_group": "Pbam", "property": "magnetic ground state among collinear orders", "method": {"name": "r²SCAN", "program": "dft", "known_error": "On metals with no moment on V to Ni or in an f shell in our tests, it told rightly whether a magnet has a net moment or is an antiferromagnet in 4 of 7, gave moments to 7 of 18 that have no magnetic order, and made weak magnets' moments several times too large. Its competing phases and elements may have used any of our builds. Put on one zero, their energies agreed within 0.13 meV per atom in nine of ten, but about one magnetic run in fifty ended in another state."}, "notes": ["The moments are spins alone, and a site's is that within a sphere whose radius is about 0.4 of its atom's shortest bond.", "A label such as Sc1 counts that element's sites, in the structure's order."], "caution": "Some of these results are doubtful; see the notes after them.", "structure": {"cell": {"a": 7.557, "b": 17.161, "c": 3.35}, "sites": [["Sc", "2a", 0, 0, 0], ["Sc", "4g", 0.123, 0.4128, 0], ["Sc", "4g", 0.2469, 0.721, 0], ["Ni", "4h", 0.0387, 0.3052, 0.5], ["In", "4h", 0.0709, 0.8478, 0.5], ["In", "4h", 0.2015, 0.568, 0.5]], "relaxed_in": "r²SCAN", "starting_structure": "a calculated one from the Open Quantum Materials Database"}, "values": {"magnetic_order": "antiferromagnetic", "kind_of_order_is_decided_in_this_method": false, "net_moment_μB_per_formula_unit": 0.0, "site_moments_μB": {"Sc1": [0.21, -0.21]}, "list_of_orders": [{"order": "the ground state's order (spins opposed in none of the Sc1–Sc1 pairs at 7.56 Å and half at 9.38 Å)", "energy_meV_per_magnetic_atom": -2.3}, {"order": "parallel spins", "energy_meV_per_magnetic_atom": 0}, {"order": "spins opposed in none of the Sc1–Sc1 pairs at 7.56 Å and all at 9.38 Å", "energy_meV_per_magnetic_atom": 0.4}, {"order": "spins opposed in all of the Sc1–Sc1 pairs at 7.56 Å and half at 9.38 Å", "energy_meV_per_magnetic_atom": 0.9}]}, "ground_state": {"method": "r²SCAN", "program": "dft", "energy_above_hull_meV_per_atom": 0}, "notes_on_the_results": {"notes": ["By their coarse meshes of k-points, the list's energies can be several meV off.", "The magnetic order is undecided, since the lowest states are too close to rank with confidence. One of them has a net moment of 0.4 μB per formula unit, and the values are for another. Spins are parallel out to 8.27 Å, and opposed in half of the Sc1–Sc1 pairs at 9.38 Å and in half at 9.96 Å. The spins form (010) layers 8.6 Å apart, two up and two down. DFT often gives a metal weak moments that the real one lacks, so this one's may not be real.", "This is the lowest state found from 11 collinear starts. The list's distances and energies, per magnetic atom, are from rougher runs with fewer k-points, on the structure relaxed from parallel spins. With the full k-points, and relaxed only where that promised a gain, this state lies 2.2 meV per magnetic atom below parallel spins. Relaxing this order promised next to no gain, so its structure is the one to which the parallel start relaxed. The list leaves out the state without moments, which lies at +9.3. The atoms that count as magnetic here are 1/5 of the Sc."]}}